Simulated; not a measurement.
{"formula": "Ni8PdS8", "space_group": "Fm-3m", "property": "plasma frequency and Fermi velocity", "method": {"name": "r²SCAN", "program": "The DFT code and BoltzTraP2 26.3.1", "known_error": "In our tests on 28 metals, its plasma frequencies missed the measured ones by 13% in the median and were mostly too high, most of all in the magnets Fe and FeSn, at 1.7 and 2.6 times the measured."}, "notes": ["BoltzTraP2 interpolated the bands from 195 irreducible k-points. The sums over the Fermi surface are at 300 K, without spin–orbit coupling. The plasma frequency is Drude's, unscreened. All electrons are taken to have one mean free path λ, which isn't calculated. Correlations that make electrons heavier are left out."], "values": {"plasma_frequency_eV": 3.41, "rms_fermi_velocity_1e5_m_per_s": 2.81, "resistivity_times_mean_free_path_1e-16_ohm_m2": 12.7}, "structure": {"cell": {"a": 10.12}, "sites": [["Ni", "32f", 0.3719, 0.3719, 0.3719], ["Pd", "4a", 0, 0, 0], ["S", "8c", 0.25, 0.25, 0.25], ["S", "24e", 0.2515, 0, 0]], "relaxed_in": "r²SCAN", "starting_structure": "a calculated one from the Open Quantum Materials Database"}, "ground_state": {"method": "r²SCAN", "program": "dft", "energy_above_hull_meV_per_atom": 23, "magnetic_order": "none"}, "notes_on_the_results": {"notes": ["On their own k-mesh, these sums have 0.86 states per eV and atom at the Fermi level."]}, "run_times": {"this_property": ["r²SCAN single point with band energies, 2 runs (17 atoms, 6×6×6 k-mesh): 17 s (bands at 20 k-points) and 22 s (bands at 35 k-points) on 4 vCPUs (AMD EPYC).", "r²SCAN single point with band energies, 5 runs (17 atoms, 6×6×6 k-mesh): from 14 s (bands at 84 k-points) to 42 s (bands at 320 k-points) on 16 vCPUs (AMD EPYC), summing to 2.2 min.", "BoltzTraP2, band interpolation and Boltzmann transport, 4 runs (17 atoms): from 3 s (10 bands, 20 irreducible k-points) to 4 s (11 bands, 195 irreducible k-points) on 4 vCPUs (AMD EPYC), summing to 14 s.", "Together these used 40 vCPU-minutes."]}}